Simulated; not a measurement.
{"formula": "MnSbTe", "space_group": "P3m1", "property": "plasma frequency and Fermi velocity", "method": {"name": "r²SCAN+rVV10", "program": "The DFT code and BoltzTraP2 26.3.1", "known_error": "In our tests on 28 metals, its plasma frequencies missed the measured ones by 13% in the median and were mostly too high, most of all in the magnets Fe and FeSn, at 1.7 and 2.6 times the measured."}, "notes": ["BoltzTraP2 interpolated the bands from 449 irreducible k-points. The sums over the Fermi surface are at 300 K, without spin–orbit coupling. The plasma frequency is Drude's, unscreened. All electrons are taken to have one mean free path λ, which isn't calculated. Correlations that make electrons heavier are left out.", "These are the figures of the magnetic order that is given, and can change much with that order.", "The remaining notes are on the crystal's structure and ground state.", "r²SCAN+rVV10 can give a metal moments that are too large, or that the real one lacks, and can choose the wrong order.", "r²SCAN's large moments on Mn made several metals' volumes over 5% too large in our tests."], "structure": {"cell": {"a": 3.956, "c": 5.545}, "sites": [["Mn", "1a", 0, 0, 0], ["Sb", "1b", "1/3", "2/3", 0.2626], ["Te", "1c", "2/3", "1/3", 0.7428]], "relaxed_in": "r²SCAN+rVV10", "starting_structure": "a calculated one from the Alexandria database"}, "values": {"plasma_frequency_eV": 4.41, "rms_fermi_velocity_1e5_m_per_s": 6.66, "resistivity_times_mean_free_path_1e-16_ohm_m2": 17.2, "lowest_plasma_frequency_eV": 3.1, "highest_plasma_frequency_eV": 4.94, "resistivity_times_mean_free_path_along_best_axis_1e-16_ohm_m2": 13.7, "resistivity_times_mean_free_path_along_worst_axis_1e-16_ohm_m2": 35.1}, "ground_state": {"method": "r²SCAN+rVV10", "program": "dft", "energy_above_hull_meV_per_atom": 198, "magnetic_order": "antiferromagnetic"}, "notes_on_the_results": {"notes": ["The plasma frequency is 4.94 eV in the ab plane and 3.10 along c, with a root mean square of 4.41. On their own k-mesh, these sums have 0.42 states per eV and atom at the Fermi level.", "The resistivity times λ is 13.7 × 10⁻¹⁶ Ω m² in the ab plane and 35.1 along c, with a harmonic mean of 17.2.", "The remaining notes are on the crystal's structure and ground state.", "Another structure of this formula, one built by analogy with a form of FeSbTe, in space group P2_1/c, lies 75 meV per atom below the crystal."]}, "run_times": {"this_property": ["r²SCAN+rVV10 single point with band energies, 5 runs (6 atoms, 845 k-points, spin-polarised): from 15 s (bands at 69 k-points) to 46 s (bands at 449 k-points) on 16 vCPUs (Intel Xeon), summing to 2.5 min.", "BoltzTraP2, band interpolation and Boltzmann transport, 3 runs (6 atoms, 12 bands): from 11 s (69 irreducible k-points) to 11 s (449 irreducible k-points) on 4 vCPUs (AMD EPYC), summing to 33 s.", "Together these used 41 vCPU-minutes."]}}